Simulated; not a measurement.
{"formula": "KAl2(PO4)2F·4H2O", "space_group": "Pba2", "property": "Pockels effect", "method": {"name": "r²SCAN perturbation theory for χ⁽²⁾, the Raman tensors and the Born charges, and r²SCAN+rVV10 finite displacements for the vibrations at Γ, in a clamped cell at 0 K and at low optical frequency", "program": "The DFT code, with our own scripts for combining those by Veithen, Gonze and Ghosez's formula", "known_error": "In our tests on ten bulk crystals with gaps over 1.5 eV in r²SCAN, a main entry was typically 16% from the measured one and 0.6 to 1.3 times it, but three or four times off against films of AlN and GaN, and other entries were rougher."}, "notes": ["r is in Voigt's notation, with x, y and z along a, b and c. Symmetry gives the entries that aren't listed, and all change sign in the inverted crystal.", "Each largest value is over all polarisations of the light and directions of the field. The field's sense, which isn't given, is the one that makes r positive, and its parts' signs follow that.", "A field E changes the refractive index n by −n³rE/2.", "The groups that contain hydrogen are held in one orientation here. In a real crystal such groups often turn or are disordered, which can average their share of the effect away.", "The remaining notes are on the crystal's structure and ground state.", "The gap in r²SCAN+rVV10 is typically 20 to 30% too narrow, by our tests."], "values": {"largest_r_pm_per_V": 2.2, "largest_n3r_pm_per_V": 8.03, "largest_n3r_over_the_permittivity_along_the_field_pm_per_V": 1.27, "of_the_largest_r": {"light_polarised": "at θ = 47° from z and φ = 90° from x", "field": "at θ = 71° from z and φ = 90° from x", "electrons_part_pm_per_V": 0.4, "ions_part_pm_per_V": 1.8, "clamped_permittivity_along_the_field": 6.57, "vibrations_that_give_most": [{"frequency_cm-1": 187, "part_pm_per_V": 0.58, "kinetic_energy": "70% on O and 14% on H"}, {"frequency_cm-1": 242, "part_pm_per_V": 0.38, "kinetic_energy": "70% on O and 16% on P"}]}, "of_the_largest_n3r_over_the_permittivity": {"light_polarised": "at θ = 49° from z and φ = 90° from x", "field": "at θ = 50° from z and φ = 90° from x", "refractive_index": 1.54, "r_pm_per_V": 2.07, "electrons_part_pm_per_V": 0.4, "ions_part_pm_per_V": 1.67, "clamped_permittivity_along_the_field": 5.93, "vibrations_that_give_most": [{"frequency_cm-1": 187, "part_pm_per_V": 0.47, "kinetic_energy": "70% on O and 14% on H"}, {"frequency_cm-1": 242, "part_pm_per_V": 0.3, "kinetic_energy": "70% on O and 16% on P"}]}, "r_pm_per_V": {"r42": -2.09, "r51": -1.27, "r13": -1.16, "r23": -1.05, "r33": -0.34}, "electrons_parts_pm_per_V": {"r42": -0.37, "r51": -0.28, "r13": -0.27, "r23": -0.37, "r33": 0.08}, "ions_parts_pm_per_V": {"r42": -1.72, "r51": -1.0, "r13": -0.89, "r23": -0.69, "r33": -0.42}, "refractive_indices_for_light_polarised": {"along a": 1.541, "along b": 1.545, "along c": 1.533}}, "measured": ["Measured: refractive index 1.53 (orthorhombic, at 589 nm, middle principal value).", "Measured: refractive index 1.528 (orthorhombic, at 589 nm, least principal value).", "Measured: refractive index 1.533 (orthorhombic, at 589 nm, greatest principal value)."], "structure": {"cell": {"a": 9.249, "b": 9.712, "c": 5.474}, "sites": [["K", "2a", 0, 0, 0.0011], ["Al", "4c", 0.1431, 0.3906, 0.0464], ["H", "4c", 0.0178, 0.729, 0.3637], ["H", "4c", 0.1468, 0.227, 0.4006], ["H", "4c", 0.2156, 0.8845, 0.4404], ["H", "4c", 0.2252, 0.5392, 0.4109], ["P", "4c", 0.1452, 0.6764, 0.7939], ["O", "4c", 0.0204, 0.324, 0.8133], ["O", "4c", 0.0725, 0.248, 0.2761], ["O", "4c", 0.1846, 0.7091, 0.5266], ["O", "4c", 0.2105, 0.536, 0.8614], ["O", "4c", 0.2021, 0.7864, 0.9693], ["O", "4c", 0.2369, 0.9585, 0.3227], ["F", "2b", 0, 0.5, 0.1803]], "relaxed_in": "r²SCAN+rVV10", "starting_structure": "a measured one from the Crystallography Open Database"}, "ground_state": {"method": "r²SCAN+rVV10", "program": "dft", "energy_above_hull_meV_per_atom": 0, "magnetic_order": "none"}, "notes_on_the_results": {"notes": ["The electrons' response keeps r²SCAN's own gap, which is about 5.9 eV on its k-mesh, though a mesh can miss the band edges. The cell is clamped, as above its acoustic resonances, so the part that a piezoelectric strain adds is left out.", "The product n³r is largest for about the same light and field as r."]}, "run_times": {"this_property": ["r²SCAN DFPT Raman tensors and χ⁽²⁾ with their ground state (52 atoms, 12 k-points, 36-point k-mesh for the density and further k-points of its own for the field's response): 84 s on 16 vCPUs (AMD EPYC).", "r²SCAN+rVV10 finite-difference Γ-point phonons with their ground state (52 atoms, 24 k-points): 8.0 min on 16 vCPUs (AMD EPYC).", "r²SCAN DFPT permittivity and Born charges with their ground state (52 atoms, 24 k-points, further k-points of its own for the field's response): 19 s on 16 vCPUs (AMD EPYC).", "Together these used 2.6 vCPU-hours."]}}